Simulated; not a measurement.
{"formula": "SrCdInGa2", "space_group": "I-4m2", "property": "optical response and colour of a metal", "method": {"name": "r²SCAN", "program": "dft", "known_error": "In our tests on 21 metals, its reflectance near 633 nm missed the measured one by 4 percentage points in the median, but by 19 to 28 in copper, TiN and AuAl₂, and in an earlier test by 38 in VN."}, "notes": ["The spectrum is that of independent particles, without local fields or spin–orbit coupling. The free electrons' damping isn't calculated, but taken as 0.1 eV. The transitions between bands are smeared by 0.1 eV, and their lifetimes, which would smooth peaks and dips, are left out.", "A reflectance is a flat surface's at normal incidence, and the colour is that of its mirror reflection in daylight. They and ε are means over polarisations. The film is free-standing and has that mean ε, and the sunlight is AM1.5G. The sphere is far smaller than the wavelength, and a value for a range is a mean over photon energy. The dip is the lowest clear local minimum from 390 to 750 nm, and its place is only rough.", "The lowest plasmon is taken as the first energy at which ε₁ rises through zero with an ε₂ under 2, or under 5 if that zero is sharp. The strongest peak of energy loss can lie far higher. Over 8 eV ε₁ often grazes zero, so the plasmon can be many eV wide, and another zero could have counted. Its energy hasn't been tested against measurement."], "structure": {"cell": {"a": 4.531, "c": 11.57}, "sites": [["Sr", "2a", 0, 0, 0], ["Cd", "2c", 0, 0.5, 0.25], ["In", "2d", 0, 0.5, 0.75], ["Ga", "4e", 0, 0, 0.3926]], "relaxed_in": "r²SCAN", "starting_structure": "a calculated one from the Alexandria database"}, "values": {"unscreened_plasma_energy_of_free_electrons_eV": 4.78, "least_unscreened_plasma_energy_over_polarisations_eV": 3.65, "polarisation_of_plasmon_and_onset": "across c", "lowest_plasmon_eV": 11.51, "interband_onset_eV": null, "reflectance_percent": {"450 nm": 57, "550 nm": 61, "633 nm": 57, "650 nm": 56}, "permittivity_at_633_nm": {"ε1": 6.9, "ε2": 27}, "dip_in_reflectance": {"wavelength_nm": 410, "reflectance_percent": 57}, "interband_ε2": {"0.5 eV": 24, "0.75 eV": 20, "1 eV": 24, "1.25 eV": 25, "1.5 eV": 22, "2 eV": 27, "3 eV": 18, "5 eV": 4.8}, "colour_CIELAB": {"L*": 82, "a*": -4, "b*": 2, "C*": 4}, "sunlight_absorbed_by_an_opaque_piece_percent": 41, "daylight_through_a_10_nm_film_percent": 15, "width_of_hyperbolic_range_eV": 0.06, "absorption_of_a_small_sphere_in_water_um2_per_um3": {"400 to 700 nm": 12, "700 to 1350 nm": 6.0}, "mean_interband_ε2_from_800_to_2500_nm": 22}, "ground_state": {"method": "r²SCAN", "program": "dft", "energy_above_hull_meV_per_atom": 0, "magnetic_order": "none"}, "notes_on_the_results": {"notes": ["The free electrons' plasma energy is 4.78 eV (5.3 across c and 3.6 along c). The plasmon is given for light polarised across c, where the crystal conducts best. That polarisation's ε₁ first rises through zero at 1.27 eV, but with an ε₂ of 13 that is too damped to count as a plasmon. The lowest zero that is sharp, or has little loss, is the plasmon at 11.51 eV.", "Up to 8 eV, the mean ε₂ of the transitions between bands has local peaks of 27 at 0.4 eV, 25 at 1.2 eV and 30 at 2.2 eV. For light polarised across c, the ε₂ of the transitions between bands is already over 1 at 0.3 eV, the lowest energy that is looked at, so no onset is given. A clear window, in which it stays under 1 just above the plasmon, is looked for only where the plasmon lies under 5 eV.", "At 633 nm, by axis, ε is 14 + 27i across c and −6.3 + 27i along c. Depending on the polarisation, it reflects 54% across c and 63% along c, a contrast of 9 points.", "Between 0.5 and 5 eV, a small sphere of it in water absorbs with its most prominent peak at 1.26 eV, where its cross-section for each volume is 7.3 μm² per μm³ and ε is −0.39 + 13i for the polarisation that absorbs most. By 5 eV that cross-section has risen further, to 98. The sphere's plasmon needs ε₁ near −3.5 and a small ε₂.", "From 0.85 eV to 0.91 eV the crystal is hyperbolic: ε₁ is negative for one polarisation and positive for another, and in both larger in size than ε₂. The loss matters least at 0.88 eV, where ε is −20 + 18i across c and 33 + 32i along c. Its lower end is set by the positive ε₁, and just beyond it ε is 29 + 29i along c. Its upper end is set by the negative ε₁, and just beyond it ε is −17 + 17i across c."]}, "run_times": {"this_property": ["r²SCAN single point with independent-particle optics (5 atoms, 512 k-points, 74 bands, k·p interpolation between the k-points): 1.9 min on 4 vCPUs (Intel Xeon)."]}}